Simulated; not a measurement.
{"formula": "YGa2Al2", "space_group": "I4/mmm", "property": "plasma frequency and Fermi velocity", "method": {"name": "r²SCAN", "program": "The DFT code and BoltzTraP2 26.3.1", "known_error": "In our tests on 28 metals, its plasma frequencies missed the measured ones by 13% in the median and were mostly too high, most of all in the magnets Fe and FeSn, at 1.7 and 2.6 times the measured."}, "notes": ["BoltzTraP2 interpolated the bands from 1237 irreducible k-points. The sums over the Fermi surface are at 300 K, without spin–orbit coupling. The plasma frequency is Drude's, unscreened. All electrons are taken to have one mean free path λ, which isn't calculated. Correlations that make electrons heavier are left out."], "values": {"plasma_frequency_eV": 5.73, "rms_fermi_velocity_1e5_m_per_s": 7.65, "resistivity_times_mean_free_path_1e-16_ohm_m2": 12.3, "lowest_plasma_frequency_eV": 5.33, "highest_plasma_frequency_eV": 6.46, "resistivity_times_mean_free_path_along_best_axis_1e-16_ohm_m2": 9.98, "resistivity_times_mean_free_path_along_worst_axis_1e-16_ohm_m2": 14.0}, "structure": {"cell": {"a": 4.132, "c": 11.035}, "sites": [["Y", "2a", 0, 0, 0], ["Ga", "4e", 0, 0, 0.3898], ["Al", "4d", 0, 0.5, 0.25]], "relaxed_in": "r²SCAN", "starting_structure": "a calculated one from the Alexandria database"}, "ground_state": {"method": "r²SCAN", "program": "dft", "energy_above_hull_meV_per_atom": 27, "magnetic_order": "none"}, "notes_on_the_results": {"notes": ["The plasma frequency is 5.33 eV in the ab plane and 6.46 along c, with a root mean square of 5.73. On their own k-mesh, these sums have 0.41 states per eV and atom at the Fermi level.", "The resistivity times λ is 14.0 × 10⁻¹⁶ Ω m² in the ab plane and 9.98 along c, with a harmonic mean of 12.3."]}, "run_times": {"this_property": ["r²SCAN single point with band energies, 5 runs (5 atoms, 512 k-points): from 9 s (bands at 89 k-points) to 14 s (bands at 320 k-points) on 4 vCPUs (AMD EPYC), summing to 56 s.", "r²SCAN single point with band energies, 2 runs (5 atoms, 512 k-points): 7 s (bands at 525 k-points) and 10 s (bands at 1,237 k-points) on 16 vCPUs (AMD EPYC).", "BoltzTraP2, band interpolation and Boltzmann transport, 4 runs (5 atoms, 4 bands): from 11 s (89 irreducible k-points) to 20 s (1,237 irreducible k-points) on 4 vCPUs (AMD EPYC), summing to 53 s.", "Together these used 12 vCPU-minutes."]}}